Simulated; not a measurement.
{"material": "amorphous SiO₂/largely crystalline HfO₂ with an oxide layer of 50% Sc and 50% Zr", "family": "dipole layers between amorphous silica and largely crystalline hafnia", "design": {"dopant": "Sc", "codopant": "Zr", "share": 50}, "added_cations_1e14_per_cm2": {"Sc": 3.63, "Zr": 3.63}, "method": "Learned potentials made this structure. NEP89 quenched the two films, and PET-MAD relaxed them, and then, with every mass set to 25 u, melted the middle of the stack at 5000 K, held it at 3200 K for 4.5 ps, cooled it to 1400 K in 9 ps and then to 100 K, and relaxed it. r²SCAN at 500 eV (PAW, Γ point, dipole correction) then relaxed it for up to 12 steps, towards 0.12 eV/Å. Atoms tagged 0 stayed where the potentials put them, and those tagged 2 moved as one body. The undoped stacks' and crystalline oxides' values were calculated beforehand in the DFT code, with the same PAW files. A threshold shift is the vacuum step of a blank, which is the same stack with a layer of HfO₂, less this stack's.", "check_against_measurements": "This method missed its check: for six elements, differences between mean shifts were 0.32 V off, where 0.25 was allowed and predicting no change gives 0.44. That supports a large change's direction, and not its size. The other quantities are unchecked. Measured with Sc alone, in other stacks: −0.05 V for a whole film of its oxide, with fixed charge taken out (Adachi et al., ECS Transactions 11(4), 157, 2007). No measured shift was compared for Zr.", "limits": "There is no silicon channel, gate metal or fixed charge, and the layer was put at the interface by hand. The potentials have no explicit long-range electrostatics. PET-MAD's energies favour large dipoles more than r²SCAN's do, so it probably exaggerates differences between layers. The slab's free faces can set its gap. The melt's height is fixed by an assumed volume for each oxide, which the added thickness mostly repeats.", "note": "This is one small glass. Its step scatters from glass to glass by 0.6 to 1.2 V, depending on the layer, so only the mean of many is a prediction. A state's shares are as the DFT code divides it among the atoms, and another division would give other shares.", "zero_of_the_shifts": "The blank only adds HfO₂ to HfO₂, which should shift nothing, yet its vacuum step lies 0.26 ± 0.05 V from that of the stack with no layer, for an unknown cause. So the zero of these shifts is unsure by about that much, and those from the blank were mostly more negative than the measured ones. This layer's mean shift is negative from the blank and positive from the stack with no layer, so the calculation doesn't show which way it moves a threshold.", "threshold_shift_of_all_cells_V": {"mean": -0.01, "standard_error": 0.059, "cells": 127, "mean_from_the_stack_with_no_layer": 0.251}, "r2SCAN": {"vacuum_step_hafnia_less_silica_eV": -2.797, "slab_gap_eV": 3.575, "highest_filled_state_shares": {"O": 0.94, "Si": 0.04, "Hf": 0.0, "Sc": 0.02, "Zr": 0.0}, "lowest_empty_state_shares": {"O": 0.41, "Si": 0.01, "Hf": 0.39, "Sc": 0.09, "Zr": 0.1}, "threshold_shift_V": 0.798, "largest_force_left_eV_per_angstrom": 0.077, "dopants": {"Sc": {"effective_coordination_number": 5.31, "oxygen_bond_angstrom": 2.098, "share_of_its_oxygens_on_Si": 0.33, "share_of_its_oxygens_on_Hf": 0.67}, "Zr": {"effective_coordination_number": 4.28, "oxygen_bond_angstrom": 2.017, "share_of_its_oxygens_on_Si": 0.56, "share_of_its_oxygens_on_Hf": 0.5}}, "Si_O_Si_bridges": 38, "oxygens_on_one_Si": 20, "O_O_bonds": 0}, "HSE06_on_that_structure": {"vacuum_step_hafnia_less_silica_eV": -2.971, "slab_gap_eV": 4.635}, "structure_from_the_learned_potentials": {"cell_angstrom": [10.5, 10.5, 29.0], "elements": "O O O O Si O O Si O O O Si O O Si O O Si O O O O O O O O O O Si O Si O Si O O Si O Si O O O O Si O Si O O Si O O Si Si Si O O Si O O O O O Si Si O Si Si O Si Si Si O O O O O O O O O O O Hf Hf O Hf Hf O O O O O O O O O O O O O Hf O Hf O Hf O O O Hf O O O O Hf O O O O O Hf O Hf O Hf Hf Hf Hf Hf Hf Hf Hf O O O Hf Hf O O Hf O O O Hf O Hf O Sc O O Sc O O O O Zr O O O Sc O Zr O Zr Sc O Zr O", "tags": "1011110101001111001100110100100110001000100101010101011100000001010010011121111122212121112221212222221212111222111122121121111121221222222211121111111111111111111111", "positions_angstrom": [[0.979, 1.732, 9.972], [8.316, 8.392, 5.42], [5.58, 3.39, 11.193], [8.335, 10.379, 13.82], [7.256, 1.106, 14.032], [1.084, 6.406, 12.725], [6.318, 6.711, 5.241], [4.391, 4.544, 11.099], [1.421, 1.264, 5.495], [6.233, 0.932, 10.191], [6.534, 1.057, 5.92], [5.37, 5.598, 5.933], [4.206, 9.495, 10.14], [5.143, 5.296, 15.007], [8.667, 7.54, 10.844], [8.094, 2.459, 14.398], [9.181, 1.003, 5.561], [1.27, 0.757, 8.792], [8.102, 2.37, 11.408], [7.535, 6.402, 18.514], [0.269, 9.429, 5.696], [5.67, 9.144, 5.728], [7.541, 7.153, 11.935], [3.128, 7.452, 8.964], [2.613, 5.385, 7.536], [4.336, 5.148, 9.586], [7.86, 4.992, 8.097], [8.038, 2.604, 7.278], [3.605, 4.838, 15.248], [3.978, 0.631, 5.696], [2.709, 4.539, 6.152], [9.114, 6.294, 9.918], [2.784, 8.745, 9.891], [3.137, 3.019, 6.449], [5.168, 0.045, 7.993], [8.206, 8.943, 8.32], [1.58, 9.704, 9.355], [0.126, 0.5, 6.078], [1.202, 4.577, 5.559], [2.591, 0.856, 7.865], [0.923, 8.92, 13.574], [9.595, 8.329, 7.741], [6.825, 8.054, 6.002], [2.861, 4.26, 13.97], [2.78, 1.459, 6.364], [3.774, 1.518, 10.073], [8.992, 4.563, 5.758], [9.076, 6.897, 18.702], [10.44, 6.802, 5.767], [5.771, 8.242, 14.259], [10.389, 5.257, 6.24], [0.93, 7.933, 12.246], [3.793, 6.082, 8.376], [9.982, 8.139, 11.592], [9.597, 3.808, 9.998], [6.499, 2.043, 11.34], [3.939, 5.173, 5.264], [8.042, 10.459, 7.754], [7.034, 8.044, 7.631], [0.086, 0.824, 7.691], [4.993, 6.322, 7.333], [9.786, 8.22, 6.126], [7.77, 4.099, 6.748], [8.135, 8.769, 9.908], [9.235, 4.966, 8.967], [4.809, 0.407, 9.555], [6.305, 4.276, 6.089], [5.329, 0.082, 6.37], [9.399, 3.31, 11.524], [7.97, 1.132, 6.643], [10.423, 5.112, 7.875], [2.229, 8.259, 11.355], [2.822, 6.235, 15.727], [0.21, 4.674, 15.004], [5.767, 7.032, 23.705], [4.896, 6.978, 20.06], [8.108, 9.506, 16.461], [7.156, 3.645, 19.648], [4.707, 0.126, 20.142], [9.87, 3.541, 19.921], [8.53, 1.781, 21.942], [1.81, 8.778, 23.331], [4.396, 0.029, 22.232], [3.654, 10.043, 15.895], [9.643, 3.531, 22.232], [8.734, 4.28, 14.678], [5.808, 5.276, 21.749], [1.883, 3.327, 19.499], [5.43, 7.55, 16.959], [9.641, 6.62, 20.174], [8.209, 7.027, 23.757], [2.957, 0.028, 23.756], [3.28, 5.279, 21.944], [9.932, 0.013, 20.03], [0.516, 7.031, 23.703], [4.651, 3.71, 20.087], [5.767, 3.528, 23.707], [0.559, 8.777, 21.746], [2.957, 3.528, 23.759], [1.809, 5.278, 23.331], [8.208, 0.028, 23.755], [7.062, 8.778, 23.332], [9.912, 1.66, 17.993], [1.81, 1.776, 23.331], [7.433, 9.19, 19.469], [0.558, 5.279, 21.745], [1.856, 0.255, 18.908], [5.517, 8.87, 19.58], [7.984, 4.176, 16.698], [3.28, 1.78, 21.943], [8.532, 8.778, 21.942], [8.529, 5.28, 21.941], [9.598, 9.394, 14.973], [7.416, 1.422, 18.511], [5.024, 5.178, 17.965], [0.535, 0.093, 15.55], [8.208, 3.53, 23.759], [5.808, 1.77, 21.749], [3.497, 3.773, 18.292], [0.557, 1.77, 21.747], [8.52, 3.123, 18.309], [4.305, 1.926, 18.202], [7.06, 1.777, 23.333], [1.237, 8.693, 19.249], [3.64, 0.094, 17.83], [0.849, 5.245, 19.647], [0.608, 1.71, 19.612], [5.998, 9.367, 15.9], [4.394, 3.53, 22.235], [6.061, 5.304, 19.707], [2.957, 7.028, 23.757], [5.808, 8.776, 21.749], [3.452, 8.761, 18.759], [9.646, 0.03, 22.23], [7.06, 5.278, 23.333], [3.28, 8.779, 21.942], [0.517, 3.53, 23.701], [4.395, 7.03, 22.232], [5.767, 0.03, 23.705], [0.516, 0.029, 23.703], [9.98, 7.477, 15.426], [8.606, 10.256, 18.382], [1.767, 7.0, 19.999], [9.646, 7.029, 22.23], [6.25, 1.351, 12.783], [5.78, 1.905, 19.664], [2.204, 5.378, 18.074], [3.442, 3.656, 16.332], [6.446, 5.826, 16.482], [9.732, 8.371, 18.366], [9.19, 4.487, 12.671], [2.86, 4.006, 11.452], [5.554, 10.008, 17.802], [0.795, 6.347, 16.276], [10.078, 5.764, 17.942], [0.369, 2.845, 12.131], [7.55, 5.887, 14.688], [2.358, 2.02, 11.309], [1.591, 7.914, 17.384], [6.194, 6.606, 13.276], [6.253, 0.686, 15.223], [1.209, 4.509, 13.014], [3.538, 7.013, 17.667], [4.846, 5.721, 12.124], [2.17, 10.307, 14.456], [2.494, 1.046, 13.115]]}, "structure_after_r2SCAN": {"cell_angstrom": [10.5, 10.5, 29.0], "elements": "O O O O Si O O Si O O O Si O O Si O O Si O O O O O O O O O O Si O Si O Si O O Si O Si O O O O Si O Si O O Si O O Si Si Si O O Si O O O O O Si Si O Si Si O Si Si Si O O O O O O O O O O O Hf Hf O Hf Hf O O O O O O O O O O O O O Hf O Hf O Hf O O O Hf O O O O Hf O O O O O Hf O Hf O Hf Hf Hf Hf Hf Hf Hf Hf O O O Hf Hf O O Hf O O O Hf O Hf O Sc O O Sc O O O O Zr O O O Sc O Zr O Zr Sc O Zr O", "tags": "1011110101001111001100110100100110001000100101010101011100000001010010011121111122212121112221212222221212111222111122121121111121221222222211121111111111111111111111", "positions_angstrom": [[0.988, 1.73, 9.977], [8.316, 8.392, 5.42], [5.61, 3.372, 11.186], [8.399, 10.339, 13.799], [7.33, 1.075, 14.022], [1.16, 6.394, 12.762], [6.318, 6.711, 5.241], [4.429, 4.53, 11.083], [1.421, 1.264, 5.495], [6.249, 0.903, 10.21], [6.534, 1.057, 5.92], [5.37, 5.598, 5.933], [4.21, 9.505, 10.146], [5.246, 5.218, 14.99], [8.694, 7.537, 10.835], [8.189, 2.412, 14.384], [9.181, 1.003, 5.561], [1.27, 0.757, 8.792], [8.137, 2.342, 11.397], [7.651, 6.323, 18.509], [0.269, 9.429, 5.696], [5.67, 9.144, 5.728], [7.578, 7.144, 11.937], [3.14, 7.458, 8.957], [2.613, 5.385, 7.536], [4.349, 5.149, 9.585], [7.86, 4.992, 8.097], [8.038, 2.604, 7.278], [3.712, 4.741, 15.209], [3.978, 0.631, 5.696], [2.709, 4.539, 6.152], [9.131, 6.288, 9.922], [2.797, 8.75, 9.875], [3.137, 3.019, 6.449], [5.168, 0.045, 7.993], [8.206, 8.943, 8.32], [1.59, 9.713, 9.371], [0.126, 0.5, 6.078], [1.202, 4.577, 5.559], [2.591, 0.856, 7.865], [0.981, 8.904, 13.549], [9.595, 8.329, 7.741], [6.825, 8.054, 6.002], [2.946, 4.168, 13.944], [2.78, 1.459, 6.364], [3.802, 1.528, 10.061], [8.992, 4.563, 5.758], [9.203, 6.794, 18.678], [10.44, 6.802, 5.767], [5.84, 8.193, 14.26], [10.389, 5.257, 6.24], [0.974, 7.902, 12.232], [3.793, 6.082, 8.376], [10.018, 8.105, 11.6], [9.613, 3.808, 9.995], [6.532, 2.025, 11.34], [3.939, 5.173, 5.264], [8.042, 10.459, 7.754], [7.034, 8.044, 7.631], [0.086, 0.824, 7.691], [4.993, 6.322, 7.333], [9.786, 8.22, 6.126], [7.77, 4.099, 6.748], [8.161, 8.771, 9.915], [9.235, 4.966, 8.967], [4.829, 0.404, 9.549], [6.305, 4.276, 6.089], [5.329, 0.082, 6.37], [9.419, 3.305, 11.513], [7.97, 1.132, 6.643], [10.423, 5.112, 7.875], [2.259, 8.242, 11.339], [2.931, 6.136, 15.698], [0.294, 4.619, 14.967], [5.901, 6.911, 23.672], [5.028, 6.862, 20.04], [8.233, 9.429, 16.433], [7.272, 3.54, 19.595], [4.832, 0.006, 20.112], [9.975, 3.425, 19.887], [8.664, 1.66, 21.91], [1.944, 8.657, 23.298], [4.53, -0.092, 22.199], [3.733, 9.995, 15.88], [9.777, 3.41, 22.199], [8.822, 4.239, 14.639], [5.942, 5.155, 21.716], [1.986, 3.212, 19.448], [5.552, 7.474, 16.968], [9.764, 6.498, 20.147], [8.343, 6.906, 23.724], [3.091, -0.092, 23.723], [3.415, 5.158, 21.911], [10.024, -0.066, 20.016], [0.65, 6.91, 23.67], [4.769, 3.604, 20.058], [5.901, 3.407, 23.674], [0.693, 8.656, 21.713], [3.091, 3.407, 23.726], [1.943, 5.157, 23.298], [8.342, -0.093, 23.722], [7.196, 8.657, 23.3], [10.032, 1.557, 17.948], [1.944, 1.656, 23.298], [7.551, 9.108, 19.437], [0.692, 5.158, 21.712], [1.961, 0.147, 18.872], [5.645, 8.749, 19.53], [8.094, 4.112, 16.68], [3.414, 1.659, 21.91], [8.666, 8.657, 21.909], [8.663, 5.159, 21.908], [9.699, 9.339, 14.904], [7.535, 1.317, 18.477], [5.132, 5.077, 17.933], [0.605, 0.039, 15.526], [8.342, 3.409, 23.726], [5.942, 1.65, 21.716], [3.614, 3.671, 18.25], [0.691, 1.649, 21.714], [8.632, 3.014, 18.262], [4.418, 1.825, 18.179], [7.194, 1.656, 23.3], [1.39, 8.571, 19.204], [3.753, -0.006, 17.811], [0.968, 5.129, 19.6], [0.718, 1.597, 19.569], [6.131, 9.317, 15.878], [4.529, 3.409, 22.202], [6.17, 5.19, 19.67], [3.091, 6.907, 23.724], [5.942, 8.656, 21.716], [3.571, 8.648, 18.74], [9.78, -0.091, 22.197], [7.194, 5.158, 23.3], [3.414, 8.658, 21.909], [0.651, 3.41, 23.668], [4.529, 6.91, 22.2], [5.902, -0.091, 23.672], [0.65, -0.092, 23.67], [10.101, 7.432, 15.418], [8.732, 10.154, 18.346], [1.891, 6.876, 19.96], [9.78, 6.908, 22.197], [6.299, 1.356, 12.801], [5.9, 1.786, 19.619], [2.316, 5.274, 18.036], [3.568, 3.559, 16.297], [6.565, 5.742, 16.458], [9.858, 8.27, 18.362], [9.169, 4.487, 12.642], [2.895, 3.993, 11.434], [5.659, 9.92, 17.777], [0.897, 6.258, 16.227], [10.192, 5.667, 17.905], [0.391, 2.853, 12.14], [7.644, 5.852, 14.683], [2.386, 1.992, 11.286], [1.717, 7.814, 17.346], [6.255, 6.559, 13.271], [6.355, 0.646, 15.238], [1.313, 4.481, 12.974], [3.658, 6.913, 17.615], [4.884, 5.691, 12.128], [2.252, 10.269, 14.439], [2.517, 1.033, 13.115]]}, "run_times": ["melt and quench of 2 cells with the learned potential PET-MAD, 64 runs (166 atoms): 2,042 to 5,586 s each on 4 vCPUs (AMD EPYC, Intel Xeon).", "r²SCAN relaxation, 128 runs (166 atoms): 121 to 901 s each on 16 vCPUs (AMD EPYC, Intel Xeon).", "HSE06 single point, 4 runs (166 atoms): 577 to 1,641 s each on 16 vCPUs (AMD EPYC, Intel Xeon)."]}